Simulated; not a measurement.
{"formula": "Ba3As2P4O16", "space_group": "C2/c", "property": "relaxed structure and formation energy", "method": {"name": "r²SCAN", "program": "dft", "known_error": "On oxides and halides in our tests, it missed measured formation enthalpies by 0.07 eV per atom and volumes by 1% on average. Its competing phases and elements may have used any of our builds. Put on one zero, their energies agreed within 0.13 meV per atom in nine of ten, but about one magnetic run in fifty ended in another state."}, "notes": ["A learned potential took the relaxation's first steps, and DFT finished it. No distortion of lower symmetry was looked for, except any that an order of spins or orbitals brings, so the crystal may be unstable against one.", "The hull is built from a list of measured and predicted phases of these elements, in the same method. Most of those were relaxed by a learned potential and then loosely by DFT, which in a few left the potential's cell as it was.", "A label such as Ba1 counts that element's sites, in the structure's order.", "Our list of phases has no other structure of this formula, so none was compared.", "The gap in r²SCAN is typically 20 to 30% too narrow, by our tests."], "values": {"formation_energy_eV_per_atom": -2.57, "energy_above_hull_meV_per_atom": 0, "cohesive_energy_eV_per_atom": 5.4, "band_gap_eV": 5.01, "gap_is_direct": true, "least_direct_gap_eV": 5.01, "density_g_per_cm3": 4.16, "volume_Å3_per_atom": 15.04, "magnetic_order": "none", "dimensions_of_bonding": 3, "is_polar": false, "nearest_neighbours_Å": {"P–O": 1.5, "As–O": 1.77, "Ba–O": 2.7}, "neighbours": {"Ba1": "8 O at 2.71 to 3.00 Å", "Ba2": "10 O at 2.70 to 3.20 Å [1 more O at 3.80 Å]", "As": "3 O (1 at 1.77, 1 at 1.85 and 1 at 1.88 Å) [AsO₃ trigonal pyramid]", "P1 and P2": "4 O at 1.50 to 1.61 Å", "O1": "1 P at 1.50 Å and 1 Ba at 2.72 Å", "O2": "1 P at 1.52 Å and 3 Ba (1 at 2.71, 1 at 2.98 and 1 at 3.00 Å)", "O3": "1 P at 1.61 Å and 1 As at 1.77 Å (P–O–As 142°)", "O4 and O7": "1 P at 1.50 to 1.53 Å and 2 Ba at 2.70 to 2.82 Å", "O5": "1 P at 1.61 Å, 1 As at 1.88 Å (P–O–As 117°) and 2 Ba at 2.94 and 3.03 Å", "O6": "1 P at 1.60 Å, 1 As at 1.85 Å (P–O–As 114°) and 1 Ba at 3.02 Å", "O8": "1 P at 1.53 Å and 3 Ba (1 at 2.72, 1 at 2.81 and 1 at 3.20 Å)"}, "shortest_distances_of_other_pairs_Å": {"Ba–P": 3.45}, "lowest_mixture_of_other_formulas": [{"formula": "Ba2P2O7", "space_group": "Pnma", "share_of_atoms": 0.66, "formation_energy_eV_per_atom": -3.018, "structure_is_from": "the Materials Project"}, {"formula": "AsPO4", "space_group": "Pnma", "share_of_atoms": 0.24, "formation_energy_eV_per_atom": -1.872, "structure_is_from": "the Materials Project"}, {"formula": "As2O3", "space_group": "P2_1/c", "share_of_atoms": 0.1, "formation_energy_eV_per_atom": -1.265, "structure_is_from": "the Materials Project"}], "energy_above_that_mixture_meV_per_atom": -2}, "structure": {"cell": {"a": 20.761, "b": 8.51, "c": 8.934, "beta": 107.73}, "sites": [["Ba", "4e", 0, 0.0321, 0.25], ["Ba", "8f", 0.2125, 0.0695, 0.7742], ["As", "8f", 0.0946, 0.4818, 0.6779], ["P", "8f", 0.1185, 0.2011, 0.0099], ["P", "8f", 0.1413, 0.3057, 0.4436], ["O", "8f", 0.0657, 0.2972, 0.3834], ["O", "8f", 0.0838, 0.07, 0.072], ["O", "8f", 0.0844, 0.3641, 0.0389], ["O", "8f", 0.1027, 0.1924, 0.8319], ["O", "8f", 0.163, 0.381, 0.6169], ["O", "8f", 0.1647, 0.4337, 0.339], ["O", "8f", 0.1823, 0.1588, 0.4561], ["O", "8f", 0.1945, 0.2054, 0.0928]], "relaxed_in": "r²SCAN", "before_relaxation": {"source": "a guess, made by putting other elements into another crystal's structure, and relaxing or resizing it with learned potentials", "space_group": "C2/c", "cell": {"a": 20.655, "b": 8.694, "c": 8.816, "beta": 109.33}, "sites": [["Ba", "4e", 0, 0.038, 0.25], ["Ba", "8f", 0.2109, 0.0671, 0.777], ["As", "8f", 0.0945, 0.4826, 0.6731], ["P", "8f", 0.1174, 0.2053, 0.0044], ["P", "8f", 0.1407, 0.3075, 0.4432], ["O", "8f", 0.064, 0.3031, 0.3807], ["O", "8f", 0.0817, 0.0803, 0.0688], ["O", "8f", 0.0854, 0.3689, 0.0282], ["O", "8f", 0.1002, 0.192, 0.8226], ["O", "8f", 0.1645, 0.3824, 0.6198], ["O", "8f", 0.1655, 0.4301, 0.3386], ["O", "8f", 0.18, 0.1602, 0.4577], ["O", "8f", 0.1949, 0.2051, 0.0907]]}}, "notes_on_the_results": {"notes": ["Through its 8 O, Ba1 shares edges with 4 Ba and 2 P, and corners with 2 Ba and 4 P. Through its 10 O, Ba2 shares edges with 6 Ba, 1 As and 3 P, and corners with 1 Ba, 1 As and 4 P. Through its 3 O, As shares an edge with 1 Ba, and corners with 1 Ba and 3 P. Through its 4 O, P1 shares edges with 3 Ba, and corners with 2 Ba and 1 As. Through its 4 O, P2 shares an edge with 1 Ba, and corners with 4 Ba and 2 As.", "The formation energy is relative to bcc Ba, black As (not its usual form), black P (measured enthalpies usually start from red P or else from white P, which lies higher) and O₂ molecules.", "The relaxed crystal is itself among the listed phases, one built by analogy with a form of Ba₃Bi₂P₄O₁₆.", "No moments survive from a start with parallel spins.", "The band gap is direct, at the zone-boundary point k = (0.5, 0.5, 0). The valence bands are as high at a point near k = (0.31, 0.13, 0.4), to within 0.01 eV. The conduction bands are as low at a point near k = (0.89, 0.4, 0), to within 0.01 eV. Here k is in the reciprocal axes of the conventional cell."]}, "run_times": {"relaxation_and_ground_state": ["The learned potential PET-MAD, first guess at the structure, which DFT may not use (50 atoms): 18 s on 4 vCPUs (Intel Xeon).", "r²SCAN single point, 2 runs (50 atoms): 19 s (15 k-points, spin-polarised) and 24 s (60 k-points) on 16 vCPUs (AMD EPYC).", "r²SCAN relaxation (50 atoms, 15 k-points, 8 steps): 26 s on 16 vCPUs (AMD EPYC).", "r²SCAN single point with band energies, 2 runs (50 atoms, 15 k-points): 29 s (bands at 45 k-points) and 35 s (bands at 59 k-points) on 16 vCPUs (AMD EPYC).", "Together these used 37 vCPU-minutes."]}}